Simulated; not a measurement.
{"formula": "Sr2TiO4", "space_group": "I4/mmm", "property": "the optical frequencies, with the atoms that move in each", "method": {"name": "lattice dynamics at Γ, starting from the crystal as relaxed in r²SCAN+rVV10", "program": "our DFT code", "run_in": "r²SCAN+rVV10", "as_run": ["Our DFT code calculated the vibrations at Γ from displacements in r²SCAN+rVV10, for the relaxed crystal."], "in_general": "The harmonic frequencies at the zone centre of the primitive cell are calculated in the ground state's own method and magnetic order, for a metal or an insulator. They leave out the longitudinal shift, anharmonicity and the rest of the zone, so they can't show that a crystal is stable. Against 15 or more crystals' measurements, r²SCAN's and HSE06's highest frequency was typically 2 or 3% off, more if soft. Our DFT code gives the force constants, or VASP the forces on displaced atoms, from which our own scripts take them. The scripts impose the crystal's symmetry and the acoustic sum rule, and find the modes."}, "notes": ["Our DFT code calculated the vibrations at Γ from displacements in r²SCAN+rVV10, for the relaxed crystal."], "structure": {"cell": {"a": 3.876, "c": 12.552}, "sites": [["Sr", "4e", 0, 0, 0.3546], ["Ti", "2a", 0, 0, 0], ["O", "4c", 0, 0.5, 0], ["O", "4e", 0, 0, 0.1582]], "relaxed_in": "r²SCAN+rVV10", "starting_structure": "a measured one from the Crystallography Open Database"}, "values": {"lowest_optical_vibration_at_Γ_in_cm⁻¹": 121, "highest_vibration_at_Γ_without_the_longitudinal_shift_in_cm⁻¹": 570}, "notes_on_the_results": {"notes": ["Optical vibrations at Γ in cm⁻¹, each with the element that has the largest share of its kinetic energy: 121 (×2, 100% Sr), 147 (×2, 77% O), 196 (×2, 83% Ti), 208 (100% Sr), 222 (38% O), 246 (×2, 99% O), 281 (×2, 100% O), 313 (100% O), 354 (53% Ti), 494 (93% O), 558 (×2, 100% O), 570 (100% O). In a polar crystal these are the transverse frequencies.", "Each element's frequency in cm⁻¹, if one of its atoms moved in every primitive cell, all in step, with the other atoms held, as a root mean square over sites and directions: Sr 140, Ti 231 and O 372. That leaves out the forces between an atom and its own copies, the nearest 3.9 Å away, so an atom that moved alone could be far faster. The root mean square of all the frequencies at Γ, with the three acoustic ones as zero, is 304 cm⁻¹."]}, "run_times": {"this_calculation": ["Our DFT code, r²SCAN+rVV10 finite-difference Γ-point phonons with their ground state (7 atoms, 147 k-points): 81 s on 16 vCPUs (Intel Xeon)."]}}